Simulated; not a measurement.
{"formula": "Zr5AgIn3", "space_group": "P6_3/mcm", "property": "electron–phonon coupling and superconductivity", "method": {"name": "An attempt at harmonic phonons and their coupling to the electrons by linear response in r²SCAN, without spin–orbit coupling", "program": "dft", "known_error": "In our tests, several metals that have been made had an imaginary phonon in PBEsol, and of the 48 that didn't, three had one in r²SCAN."}, "values": {"electron_phonon_coupling_lambda": null, "superconducting_temperature_K": null}, "structure": {"cell": {"a": 8.759, "c": 5.948}, "sites": [["Zr", "4d", "1/3", "2/3", 0], ["Zr", "6g", 0.2986, 0, 0.25], ["Ag", "2b", 0, 0, 0], ["In", "6g", 0.6355, 0, 0.25]], "relaxed_in": "r²SCAN", "starting_structure": "a calculated one from the Materials Project"}, "ground_state": {"method": "r²SCAN", "program": "dft", "energy_above_hull_meV_per_atom": 30, "magnetic_order": "none"}, "notes_on_the_results": {"notes": ["No value is given. In r²SCAN it has an imaginary harmonic phonon, of 4.2i meV at q = (0.5, 0, 0) in the reciprocal axes of the cell that is given. The crystal may distort, or be held by its atoms' own motion, or the functional may be wrong. A mode this small can also come from too few k-points. In that phonon, Ag has 42% of the atoms' mean square displacement, Zr 40% and In 17%. That displacement is 100% in the plane of a and b. Of the mean square motion between Ag and its nearest neighbours (Zr and Ag), 4% is along the bonds and the rest across them."]}, "run_times": {"this_property": ["r²SCAN single point (18 atoms, 36 k-points): 13 s on 4 vCPUs (AMD EPYC).", "r²SCAN single point (18 atoms, 324 k-points): 8 s on 16 vCPUs (AMD EPYC).", "r²SCAN relaxation (18 atoms, 175 k-points, 2 steps): 9 s on 16 vCPUs (AMD EPYC).", "r²SCAN DFPT electron–phonon coupling with its ground state, Boltzmann resistivity and Eliashberg equations, stopped early after an imaginary phonon (18 atoms, 6×6×6 k-mesh, 2×2×2 q-mesh): 6.0 min on 60 vCPUs (AMD EPYC).", "Together these used 6.1 vCPU-hours."]}}